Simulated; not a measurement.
{"fragment": "Mo", "formula": "Mo", "covered_by": "I*, 7 in the cell, or 6.2 a nm²", "face": "Mo(110)", "about": "Part of a network of reactions for the thermal atomic layer deposition of Mo on itself. The slab was cut from the crystal at rev-vdW-DF2's lattice (a = 3.149 Å), and is 6.7 Å thick, with its lowest 50% of atoms held. In rev-vdW-DF2's tests of this slab with Cl, CO and an adatom, a finer k-mesh than the energies' moved an energy of adsorption by up to 0.03 eV (1.5%), a wider cell (where the site was the same) by 0.02 eV (0.8%), and more held layers by 0.02 eV (0.9%), where the percentages are of those energies' mean size. ", "method": "Plane-wave PAW DFT in our DFT code. rev-vdW-DF2 made the structures and vibrations, from starts that learned potentials proposed, and r²SCAN+rVV10, optB88-vdW and RPBE are single points on those structures. optB88-vdW is close kin to rev-vdW-DF2, so their agreement shows little. RPBE has no dispersion, so it binds large fragments too weakly, to the slab and to each other. A star marks what is adsorbed. Energies are electronic, with no zero-point energy unless they say so. PET-MAD ran with D3 dispersion. The slab is Mo64, with its lowest 32 atoms held, in a cell of 1.12 nm² by 22.5 Å, with a dipole correction. Its k-mesh is 2×2 shifted for structures and 3×3 for energies, which are extrapolated from a Gaussian smearing of 0.2 eV. Each energy had a search for lower electronic states. rev-vdW-DF2's also tested for a magnet, and the other methods have spin only where it found one. In a bond or a structure the slab's atoms are marked (s) and the layer's (l), and z is from the slab's highest atom under the layer alone. Atoms count as bonded within 1.22 times the sum of their covalent radii plus 0.1 Å, and hollows of different stacking aren't told apart. Wavenumbers are with the slab held still, so by the reduced mass the stretch of a bond to one of its atoms is too low, by up to about half where that atom is much the lighter. The layer is held still too, so the stretch of a heavy atom's bond to one of its light atoms can be several times too low. The layer's copies are spectators, and whatever the equation names is added to them. Every structure has that same count, which stay whole on the slab but are arranged anew, and its energy is taken against the layer alone, as its own search arranged it, which needn't be the lowest way. What is added can squeeze the spectators into the rest of a small cell, which can cost more than on a wide face at this coverage. Only a metal atom that is added, bare or in a complex, may bond to spectators, and not if one of its ligands is their like. Any other bond to one counts as another species, and so as another step. Whether such a layer would form, or last at a process's temperature, isn't tested here.", "the_layer_alone_in_rev-vdW-DF2": {"copies_by_their_bonds": {"I to 3 Mo": 6, "I to 4 Mo": 1}}, "known_errors": ["Against 9 binding energies of H, O and small molecules on Ru, Rh and Ir, derived from measurements, the mean absolute error was 0.33 eV (29% of the mean size) in rev-vdW-DF2, 0.49 (43%) in r²SCAN+rVV10, 0.33 (29%) in optB88-vdW and 0.29 (25%) in RPBE. In rev-vdW-DF2, all of them were too strong. RPBE's error is mostly that of NH₃ and two alkanes, which it binds too weakly or not at all. In rev-vdW-DF2, 7 differences between them of over 0.2 eV (0.61 on average) were 25% off, and 100% had the right sign. So rev-vdW-DF2 missed our pass mark (0.2 eV and 25%, with differences under 50% off and 85% right in sign). Trends between faces are barely tested. No measured case had a halogen, a precursor or a large ligand, or was on Mo or a compound.", "That check is of clean faces. Among spectators only two values were checked, water's binding among O on Ru and CO's barrier to burning among O on Rh (with 0.44 of a layer, against the measured 0.5), and the mean absolute error was 0.18 eV (20% of the mean size) in rev-vdW-DF2, 0.33 (37%) in r²SCAN+rVV10, 0.18 (21%) in optB88-vdW and 0.27 (30%) in RPBE. These are too few for a pass.", "A lower arrangement may exist. A fragment that is no step's reactant has seldom had such a start.", "Of 161 random states and tops on covered faces, a search twice as long from another seed found one lower by over 0.1 eV for 29 (18%), by 1.12 eV at most, and only a higher one for 25. It found one for 1 of the 2 that had none.", "In 14 random cases with no spin in the narrower cells, VASP's r²SCAN+rVV10 gave the saddles' heights over their two ends within 0.008 eV of this program's on average (1.0% of their mean size), and 0.04 eV at worst."], "search": "The learned potential PET-MAD relaxed 72 starts, and then 32 changes to the lowest. Another learned potential relaxed the lowest again. DFT relaxed 5 of the proposed structures.", "reaction": "Mo(solid) → Mo*", "its_energy_eV": {"covered": {"rev-vdW-DF2": 1.24, "r²SCAN+rVV10": 1.34, "optB88-vdW": 1.14, "RPBE": 1.14, "range": "0.20 eV, 16% of their mean size (0.20 eV without RPBE)", "signs": "agree"}, "clean": {"rev-vdW-DF2": 1.12, "r²SCAN+rVV10": 1.18, "optB88-vdW": 1.03, "RPBE": 0.99}}, "rise_from_the_clean_face_eV": {"rev-vdW-DF2": 0.13, "r²SCAN+rVV10": 0.16, "optB88-vdW": 0.12, "RPBE": 0.14, "range": "0.04 eV, 29% of their mean size (0.04 eV without RPBE)", "signs": "agree"}, "in_rev-vdW-DF2": {"bonded": "Mo to 4 Mo; Mo to a spectator's I (×2)", "bonded_on_the_clean_face": "Mo to 4 Mo", "bonds_to_the_slab_Å": {"Mo1–Mo(s)": [2.38, 2.48, 2.92, 2.96]}, "bader_charge_e": 0.32, "work_function_eV": {"the_layer_alone": 4.12, "with_it": 4.29}, "wavenumbers_cm-1": "111 196 202", "to_the_nearest_spectators_Å": ["Mo1–I(l) 2.69", "Mo1–I(l) 2.71", "Mo1–I(l) 3.57"], "structure_Å": "Mo1 0.00 0.00 1.77; Mo(s) -0.99 -1.32 -0.08; Mo(s) -1.96 1.28 -0.05; Mo(s) 1.77 -1.41 -0.07; Mo(s) 0.81 1.21 -0.12; I(l) -1.94 1.52 2.85; I(l) 1.91 -1.63 2.79; I(l) -2.47 -2.54 2.23"}, "run_times": ["a search for a fragment's layers with the learned potential PET-MAD (74 atoms): 528 s on 16 vCPUs (AMD EPYC).", "anneals by molecular dynamics, and relaxations with a learned potential, and not DFT (71 atoms): 73 s on one shared H100.", "relaxations with a learned potential, and not DFT, 2 runs (71 to 72 atoms): 1 s each on one shared H100.", "rev-vdW-DF2 relaxation of a slab in our DFT code, 10 runs (71 to 72 atoms): 49 to 418 s each on 16 vCPUs (AMD EPYC, Intel Xeon).", "rev-vdW-DF2 single point on a slab in our DFT code, with a search for lower electronic states, 3 runs (71 to 72 atoms): 50 to 424 s each on 16 vCPUs (AMD EPYC, Intel Xeon).", "a search for a fragment's poses with the learned potential PET-MAD (65 atoms): 32 s on 16 vCPUs (AMD EPYC).", "a search for a fragment's poses among spectators with the learned potential PET-MAD (72 atoms): 205 s on 16 vCPUs (AMD EPYC).", "r²SCAN+rVV10 single point on a slab in our DFT code, with a search for lower electronic states, 2 runs (71 to 72 atoms): 153 to 479 s each on 16 vCPUs (AMD EPYC, Intel Xeon).", "optB88-vdW single point on a slab in our DFT code, with a search for lower electronic states, 2 runs (71 to 72 atoms): 46 to 114 s each on 16 vCPUs (AMD EPYC, Intel Xeon).", "RPBE single point on a slab in our DFT code, with a search for lower electronic states, 2 runs (71 to 72 atoms): 42 to 123 s each on 16 vCPUs (AMD EPYC, Intel Xeon).", "rev-vdW-DF2 force constants of an adsorbate by finite differences in our DFT code (72 atoms): 113 s on 16 vCPUs (AMD EPYC)."]}